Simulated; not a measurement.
{"material": "amorphous Si₉₃Ca₇ oxynitride with 51% N", "family": "silicate glasses and oxynitrides", "design": {"base": "Si", "second": "Ca", "second_percent": 7, "third": null, "third_percent": 0, "fourth": null, "fourth_percent": 0, "nitrogen": 51}, "nominal_atomic_percent": {"Ca": 2.76, "N": 30.9, "O": 29.69, "Si": 36.65}, "method": "One cell of this glass, which learned potentials quenched from the melt and DFT then relaxed. One cell's values scatter about the glass's. Springs kept the hot anions from pairing. So fast a quench leaves more disorder than a real glass has, and the composition may really crystallise or unmix. VASP then calculated the cells in r²SCAN+rVV10 at one k-point, without spin. A cell counts as relaxed if no force is over 0.15 eV/Å. A learned potential proposes how the ions follow a strain or a field, and directions in which it slides are pinned. That can leave one cell's modulus a fifth too high. The moduli are Voigt's averages, an upper bound. Neighbours are counted within 1.32 times the cation's usual distance to its three nearest anions, and their means are over the cations. The mean bond length averages each kind of bond's median. The formation energy is from the elements' crystals and molecules, whose runs had their own cutoff and k-meshes, with no correction. The electrons' responses are plain r²SCAN's. The spectrum is of independent electrons on a finer mesh, with the empty bands raised by HSE06's shift. Tauc's line is fitted where α is 30,000 to 200,000 per cm, and no gap is given where it ends well below the cells' lowest transitions. The index is at 633 nm, from ε∞ in a finite field, with that spectrum's dispersion.", "check_against_measurements": {"summary": "Against measurements on dense films and bulk glasses of oxides and oxynitrides, this method's mean error, and its root-mean-square error in a change, were: density 1% low and 5% (45 cases); Young's modulus 18% low and 21% (29 cases); index 1% high and 3% (34 cases); dielectric constant κ 3% low and 37% (76 cases); Tauc gap 13% low and 23% (31 cases, and 1 with no value). Over amorphous materials of all sorts, they were 1% high and 2% for 50 bond lengths, and 1% high and 13% for 53 coordination numbers. No formation energy or thermal conductivity was compared.", "properties": {"density": {"bar": "met", "least_change_taken_as_resolved": "12%"}, "Young's modulus": {"bar": "missed, with an error in a change of 21% (23% among films), against a bar of 11% and 64% for predicting no change", "least_change_taken_as_resolved": "26%"}, "refractive index": {"bar": "missed, with an error in a change of 4.1% among films, against a bar of 3.5% and 19% for predicting no change", "least_change_taken_as_resolved": "7%"}, "dielectric constant κ": {"bar": "missed, with an error in a change of 37% (45% among films), against a bar of 15% and 90% for predicting no change", "least_change_taken_as_resolved": "57%"}, "Tauc gap": {"bar": "missed, with an error in a change of 23%, against a bar of 9% and 39% for predicting no change", "least_change_taken_as_resolved": "26%"}, "mean bond length": {"bar": "missed, with an error in a change of 2.7% among films, against a bar of 2% and 22% for predicting no change", "least_change_taken_as_resolved": "4%"}, "mean coordination number": {"bar": "missed, with an error in a change of 13% (15% among films), against a bar of 10% and 69% for predicting no change", "least_change_taken_as_resolved": "17%"}}}, "atoms_in_the_cell": {"Ca": 3, "N": 32, "O": 31, "Si": 38}, "density_g_per_cm3": 2.59, "youngs_modulus_gpa": 143.122, "mean_coordination": 4.244, "mean_bond_length_angstrom": 1.797, "formation_energy_ev_per_atom": -1.945, "bulk_modulus_gpa": 103.064, "shear_modulus_gpa": 56.411, "failures": [], "structure_from_the_learned_potential": {"cubic_cell_side_angstrom": 11.105, "positions_angstrom": {"Ca": [[2.431, 8.672, 3.983], [7.922, 6.196, 0.807], [7.998, 10.902, 3.353]], "N": [[6.908, 3.427, 8.409], [3.38, 10.954, 3.604], [8.439, 8.367, 7.761], [5.669, 3.206, 1.754], [4.822, 0.253, 6.096], [0.474, 2.631, 6.97], [0.163, 4.758, 5.204], [2.822, 3.911, 5.822], [5.643, 6.019, 1.935], [0.169, 7.122, 9.797], [9.795, 8.554, 0.751], [8.995, 6.342, 5.521], [9.874, 10.685, 10.07], [1.848, 2.195, 4.308], [0.115, 7.694, 4.122], [9.7, 2.561, 9.303], [2.274, 6.644, 5.324], [0.796, 10.477, 4.444], [11.08, 7.123, 6.869], [9.12, 0.344, 7.548], [4.445, 6.361, 6.243], [1.121, 9.603, 10.894], [8.701, 4.484, 3.853], [9.588, 9.217, 5.77], [3.302, 9.067, 6.338], [6.373, 6.277, 8.342], [3.902, 4.57, 3.68], [6.5, 4.585, 5.921], [8.563, 3.375, 1.123], [8.528, 6.08, 9.482], [9.05, 3.664, 6.645], [1.293, 0.581, 1.983]], "O": [[7.049, 1.951, 10.689], [2.467, 2.053, 8.792], [2.386, 7.159, 8.07], [3.769, 10.851, 8.567], [5.257, 9.945, 0.902], [9.753, 0.26, 1.569], [4.741, 2.063, 9.716], [6.95, 1.906, 6.129], [10.764, 4.835, 8.399], [4.717, 8.469, 3.105], [2.179, 0.457, 6.706], [0.452, 0.616, 8.773], [10.407, 2.444, 2.896], [2.906, 0.507, 10.926], [6.915, 7.065, 4.019], [11.025, 2.261, 0.403], [6.419, 0.701, 8.36], [2.977, 9.576, 1.631], [9.146, 6.744, 2.658], [5.728, 10.843, 3.335], [7.736, 10.373, 0.579], [10.311, 4.788, 10.929], [6.947, 8.207, 1.697], [7.914, 1.886, 3.401], [6.899, 8.322, 10.181], [4.685, 2.128, 4.273], [7.203, 10.347, 6.201], [6.716, 4.575, 10.727], [0.628, 9.244, 8.298], [0.642, 7.425, 1.588], [9.743, 9.322, 3.156]], "Si": [[10.721, 9.357, 4.524], [0.842, 7.621, 8.249], [5.877, 5.773, 6.796], [6.288, 2.036, 9.266], [9.546, 4.675, 5.363], [3.512, 10.587, 6.938], [7.134, 4.938, 9.197], [10.344, 7.89, 2.488], [6.881, 3.195, 0.65], [2.068, 10.645, 0.825], [1.447, 1.462, 7.706], [5.097, 4.561, 2.445], [9.347, 10.189, 0.491], [3.377, 3.044, 4.407], [10.243, 5.757, 9.623], [0.334, 10.232, 9.524], [1.199, 3.366, 5.547], [7.33, 3.371, 6.695], [5.919, 7.414, 2.745], [8.834, 3.038, 2.868], [8.293, 6.185, 3.972], [6.622, 9.221, 0.456], [6.366, 0.534, 6.737], [7.568, 7.469, 8.9], [0.577, 6.501, 5.313], [10.932, 1.389, 1.77], [8.637, 10.005, 6.943], [10.254, 3.388, 7.834], [3.158, 7.478, 6.64], [4.447, 10.009, 2.408], [3.512, 1.047, 9.531], [9.717, 0.86, 8.943], [3.434, 5.381, 5.19], [9.835, 3.218, 10.99], [9.481, 7.666, 6.506], [0.241, 8.115, 0.146], [4.705, 0.518, 4.407], [1.752, 0.513, 3.693]]}}, "structure_relaxed_by_dft": {"cubic_cell_side_angstrom": 11.097, "positions_angstrom": {"Ca": [[2.41, 8.68, 3.981], [7.918, 6.222, 0.799], [7.979, 10.897, 3.304]], "N": [[6.903, 3.415, 8.402], [3.372, 10.941, 3.615], [8.437, 8.361, 7.762], [5.666, 3.194, 1.749], [4.817, 0.257, 6.101], [0.472, 2.63, 6.963], [0.166, 4.754, 5.201], [2.827, 3.92, 5.819], [5.71, 5.998, 1.985], [0.166, 7.12, 9.78], [9.777, 8.543, 0.744], [8.995, 6.333, 5.521], [9.869, 10.671, 10.053], [1.853, 2.193, 4.319], [0.106, 7.695, 4.119], [9.685, 2.56, 9.297], [2.269, 6.641, 5.309], [0.785, 10.474, 4.435], [11.076, 7.116, 6.862], [9.117, 0.353, 7.527], [4.454, 6.383, 6.215], [1.116, 9.599, 10.886], [8.687, 4.483, 3.857], [9.589, 9.211, 5.778], [3.276, 9.071, 6.313], [6.369, 6.265, 8.338], [3.912, 4.57, 3.678], [6.477, 4.572, 5.92], [8.564, 3.37, 1.126], [8.525, 6.079, 9.472], [9.038, 3.647, 6.635], [1.296, 0.589, 1.986]], "O": [[7.06, 1.943, 10.682], [2.475, 2.058, 8.775], [2.395, 7.146, 8.052], [3.758, 10.838, 8.562], [5.232, 9.933, 0.898], [9.746, 0.267, 1.555], [4.75, 2.048, 9.723], [6.946, 1.892, 6.124], [10.751, 4.831, 8.383], [4.706, 8.45, 3.109], [2.18, 0.462, 6.69], [0.459, 0.619, 8.764], [10.405, 2.445, 2.902], [2.901, 0.508, 10.92], [6.929, 7.104, 4.047], [11.027, 2.264, 0.399], [6.421, 0.681, 8.364], [2.96, 9.567, 1.643], [9.134, 6.735, 2.654], [5.719, 10.827, 3.333], [7.721, 10.372, 0.581], [10.307, 4.785, 10.916], [6.942, 8.223, 1.712], [7.91, 1.882, 3.394], [6.887, 8.305, 10.186], [4.676, 2.123, 4.262], [7.186, 10.316, 6.206], [6.721, 4.572, 10.726], [0.655, 9.243, 8.283], [0.635, 7.422, 1.585], [9.718, 9.32, 3.151]], "Si": [[10.7, 9.358, 4.517], [0.849, 7.616, 8.237], [5.856, 5.759, 6.798], [6.296, 2.025, 9.261], [9.539, 4.665, 5.362], [3.506, 10.582, 6.929], [7.13, 4.926, 9.191], [10.329, 7.887, 2.484], [6.889, 3.189, 0.653], [2.059, 10.64, 0.828], [1.447, 1.465, 7.693], [5.123, 4.547, 2.461], [9.335, 10.181, 0.481], [3.377, 3.047, 4.408], [10.236, 5.754, 9.611], [0.338, 10.224, 9.508], [1.202, 3.367, 5.545], [7.319, 3.359, 6.685], [5.933, 7.42, 2.771], [8.83, 3.041, 2.867], [8.287, 6.184, 3.977], [6.605, 9.22, 0.459], [6.365, 0.523, 6.739], [7.561, 7.459, 8.894], [0.568, 6.494, 5.303], [10.93, 1.394, 1.768], [8.632, 9.997, 6.939], [10.24, 3.382, 7.826], [3.157, 7.481, 6.62], [4.432, 9.996, 2.414], [3.51, 1.048, 9.527], [9.701, 0.858, 8.934], [3.44, 5.388, 5.18], [9.83, 3.214, 10.98], [9.477, 7.659, 6.505], [0.238, 8.109, 0.142], [4.701, 0.513, 4.409], [1.746, 0.515, 3.696]]}}, "run_times": ["melt and quench on the learned potential PET-MAD-S 1.6 (with VASP's single points, to correct its pressure), 6 runs (96 to 104 atoms): 6,716 to 7,611 s each on 4 vCPUs (AMD EPYC).", "r²SCAN+rVV10 relaxation in VASP, 6 runs (96 to 104 atoms): 230 to 406 s each on 16 vCPUs (AMD EPYC, Intel Xeon).", "r²SCAN response to a field in VASP, 4 runs (96 to 104 atoms): 1,003 to 1,874 s each on 16 vCPUs (AMD EPYC, Intel Xeon).", "r²SCAN+rVV10 force constants in VASP, 4 runs (96 to 104 atoms): 605 to 696 s each on 16 vCPUs (AMD EPYC).", "r²SCAN+rVV10 elastic constants in VASP, 6 runs (96 to 104 atoms): 673 to 894 s each on 16 vCPUs (AMD EPYC, Intel Xeon).", "HSE06 levels in VASP, 4 runs (96 to 104 atoms): 147 to 184 s each on 16 vCPUs (AMD EPYC).", "r²SCAN optical spectrum in VASP, 4 runs (96 to 104 atoms): 613 to 1,034 s each on 16 vCPUs (AMD EPYC)."]}